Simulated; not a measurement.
{"property": "migration barrier of a dopant or an impurity", "host": "Ni", "host_structure": "fcc", "guest": "He", "defect": "interstitial He", "definition": "The highest point of the lowest path that was found on which the guest can travel without end in at least one direction, counted from the defect's lowest form (a form is a relaxed local minimum). As for diffusion in equilibrium, the path needn't pass through that form, though a guest that starts there has to get out of it first. The guest may take a host atom's site while that atom stays beside it (within 3.3 Å for the lowest form, unless the path has a lower one, and about 4.7 Å on the way). It leaves out the energy to form the defect, and any trapping at others.", "method": "Plane-wave PAW DFT in our DFT code, on the host's r²SCAN lattice, with the supercell fixed and all atoms free. Forms were relaxed from many starts and joined by climbing-image elastic bands, in r²SCAN at 420 eV, in 108 sites with 2×2×2 k-points. In all it took 11 relaxations and 10 bands in r²SCAN. r²SCAN's barrier is from single points on the deciding structures, at 520 eV with 5×5×5 k-points. The moments were free, from one start in which none was reversed. There is no zero-point, thermal, spin–orbit or added dispersion term.", "known_errors": "r²SCAN missed 13 measured barriers of H, C, N and O in elemental metals by 0.18 eV on average (at worst 0.60 too high). No compound was checked. The search can miss a lower form or path. A second one, with other random starts and twice the effort, moved 3 of 97 barriers by over 0.1 eV. VASP, on the same structures, came within 0.02 eV of 18 r²SCAN barriers of closed-shell defects in hosts with a gap, on average, and 0.11 at worst.", "migration_barrier_eV": {"r2SCAN": 0.17}, "r2SCAN_barrier_is_for_travel": "in all three dimensions", "directions": {"about": "These are r²SCAN's as relaxed, and those by extent count from form A. Directions and planes are in the conventional cell, and stand for their equivalents, which together may span more dimensions than one path does. All but the lowest had a lighter search, and so are upper bounds.", "r2SCAN_barriers_by_extent_of_travel_eV": {"in all three dimensions": 0.22}}, "path": {"about": "Structures and energies here are r²SCAN's as relaxed, before the final single points, and energies count from form A. A letter stands for all of a form's copies by symmetry, and a hop may be taken either way. Up to five of the lowest forms are listed, with those on the path. Other atoms than those named may lie well off their sites.", "forms": {"A": {"r2SCAN_energy_eV": 0.0, "is": "He between the sites. Nearest to the guest are 4 Ni at 1.72 to 1.73 Å."}}, "hops": [{"hop": 1, "between": ["A", "A"], "largest_moves": "He by 1.7 Å", "r2SCAN_energies_along_it_eV": [0.0, 0.06, 0.17, 0.22, 0.17, 0.06, 0.0], "is_the_highest": true}], "a_sequence_of_hops_that_repeats": [1], "at_the_highest_saddle": "Nearest to the guest are 2 Ni at 1.62 to 1.63 Å and 2 Ni at 1.98 Å."}, "r2SCAN_as_relaxed_by_sites_in_the_supercell_eV": {"108": 0.23}, "structures": {"about": "The cells are the host's r²SCAN ones. The atoms are those within 4.5 Å of the guest, in Å from it, as r²SCAN relaxed them. The saddle needn't lie beside the lowest form.", "space_group": "Fm-3m (225)", "conventional_cell_ang": [[3.478, 0.0, 0.0], [0.0, 3.478, 0.0], [0.0, 0.0, 3.478]], "supercell_ang": [[0.0, -10.433, 0.0], [-10.433, 0.0, 0.0], [0.0, 0.0, -10.433]], "lowest_form": ["He 0.00 0.00 0.00", "Ni 0.99 0.99 -0.99", "Ni 0.99 -1.01 1.01", "Ni -1.01 -1.01 -0.99", "Ni -1.01 0.99 1.01", "Ni 2.61 0.87 0.88", "Ni 2.61 -0.88 -0.87", "Ni 0.86 2.61 0.88", "Ni 0.86 -0.88 -2.61", "Ni -0.88 2.61 -0.87", "Ni -0.88 0.87 -2.61", "Ni 0.87 0.87 2.62", "Ni 0.87 -2.63 -0.87", "Ni -2.63 0.87 -0.87", "Ni -0.88 -0.88 2.63", "Ni -0.88 -2.63 0.88", "Ni -2.63 -0.88 0.88", "Ni 2.64 0.87 -2.64", "Ni 2.64 2.64 -0.87", "Ni 0.87 2.64 -2.64", "Ni 2.64 -2.65 0.88", "Ni 2.64 -0.88 2.65", "Ni -0.88 2.64 2.65", "Ni -0.88 -2.65 -2.64", "Ni -2.65 2.64 0.88", "Ni -2.65 -0.88 -2.64", "Ni 0.87 -2.65 2.65", "Ni -2.65 0.87 2.65", "Ni -2.65 -2.65 -0.87"], "highest_saddle": ["He 0.00 0.00 0.00", "Ni 0.00 -1.54 0.52", "Ni 0.00 0.52 -1.54", "Ni -1.87 0.46 0.46", "Ni 1.87 0.46 0.46", "Ni 0.00 0.43 2.23", "Ni 0.00 2.23 0.43", "Ni -1.75 -1.32 -1.33", "Ni 1.75 -1.32 -1.33", "Ni -1.75 -1.33 2.17", "Ni 1.75 -1.33 2.17", "Ni -1.75 2.17 -1.33", "Ni 1.75 2.17 -1.33", "Ni 0.00 -3.07 -1.33", "Ni 0.00 -1.33 -3.07", "Ni -1.74 2.17 2.17", "Ni 1.74 2.17 2.17", "Ni -1.77 -3.09 0.42", "Ni 1.77 -3.09 0.42", "Ni -1.77 0.43 -3.09", "Ni 1.77 0.43 -3.09", "Ni 3.49 -1.33 0.42", "Ni -3.49 -1.33 0.42", "Ni -3.49 0.42 -1.33", "Ni 3.49 0.42 -1.33", "Ni 0.00 -3.11 2.20", "Ni 0.00 2.20 -3.11", "Ni 0.00 -1.33 3.90", "Ni 0.00 3.90 -1.33", "Ni 3.50 0.42 2.18", "Ni -3.50 0.42 2.18", "Ni -3.50 2.18 0.42", "Ni 3.50 2.18 0.42", "Ni -1.75 0.42 3.90", "Ni 1.75 0.42 3.90", "Ni -1.75 3.90 0.42", "Ni 1.75 3.90 0.42", "Ni 0.00 2.17 3.91", "Ni 0.00 3.91 2.17"]}, "warnings_in_any_run_including_those_set_aside": {"cutoff_below_recommended": "The cutoff of 520 eV is below the recommended 700 eV.", "lost_moment": "An atom or the cell lost its initial magnetic moment.", "changed_spin": "The magnetic moment of an atom or the cell changed by 0.2 Bohr magnetons between two SCF runs."}, "run_times": ["a stretch of the search, which is many r²SCAN relaxations and elastic bands, in our DFT code, 3 runs (109 atoms): 998 to 7,391 s each on 32 vCPUs (AMD EPYC).", "r²SCAN single point, at the higher cutoff and on the finer mesh, in our DFT code, 2 runs (109 atoms): 143 to 210 s each on 16 vCPUs (AMD EPYC).", "r²SCAN single point, at the higher cutoff and on the finer mesh, in our DFT code, 4 runs (109 atoms): 750 to 1,103 s each on 32 vCPUs (AMD EPYC)."]}